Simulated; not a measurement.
{"formula": "SrIn2Se4", "space_group": "Fddd", "property": "point defect", "of": {"defect": "In on Se's site", "site": ["Se", "32h", 0.0178, 0.2514, 0.5889]}, "method": {"name": "HSE06 supercell at one k-point, with the atoms held where r²SCAN+rVV10 left them after a search in PBEsol, and corrected for its size", "program": "VASP 6.6.1, with our DFT code for the band gap and the permittivities, and pydefect 0.10.1 for the correction", "known_error": "This sort of defect wasn't checked systematically, but donors' levels deeper than 0.1 eV were 0.3 eV from measured ones on average, and anion vacancies' 0.5 eV."}, "notes": ["Charges from +3 to −3 were calculated, in a supercell of 56 atoms whose images lie 12.9 Å apart. There, at one mean-value k-point, away from Γ, VASP relaxed 27 defect structures with PBEsol, and then, with r²SCAN+rVV10, the best at each charge that the defect held. A relaxation stops, often at its first step in the second functional, once it is predicted to gain under 4 meV more in the first or 8 meV in the second, and that gain is counted. One that runs out of steps may have up to 50 meV left. The size correction (after Kumagai and Oba) uses a static permittivity of 8.7 to 11.7 by axis. Of three sites it is on the one that is lowest at a charge of −3, by 0.08 and 0.19 eV in PBEsol. Its other charges were started only there, and on another site its levels may differ. Of the four sites that Se has, only three were calculated.", "VASP then ran HSE06 on six of the defect's structures and on the perfect cell, with the atoms held. Those are the states that were stable in r²SCAN or might become so, and the hybrid hasn't tested any other charge. The valence-band top is the perfect cell's highest level, moved by r²SCAN's step from its k-point to the true top, and the gap of 2.6 eV is HSE06's by our DFT code.", "The remaining notes are on the crystal's structure and ground state.", "The gap in r²SCAN+rVV10 is typically 20 to 30% too narrow, by our tests."], "caution": "Some of these results are doubtful; see the notes after them.", "values": {"host_band_gap_eV": 2.55, "stable_charges": [3, 1, 0, -1], "further_charges_may_be_stable": true, "transition_levels": [{"charges": "+3/+1", "above_valence_band_eV": 0.76, "below_conduction_band_eV": 1.79}, {"charges": "+1/0", "above_valence_band_eV": 1.93, "below_conduction_band_eV": 0.62}, {"charges": "0/-1", "above_valence_band_eV": 2.14, "below_conduction_band_eV": 0.41}]}, "structure": {"origin_choice": 2, "cell": {"a": 13.551, "b": 21.907, "c": 21.977}, "sites": [["Sr", "8a", 0.125, 0.125, 0.125], ["Sr", "8b", 0.125, 0.125, 0.625], ["Sr", "16f", 0.125, 0.3722, 0.125], ["In", "32h", 0.0883, 0.0001, 0.9458], ["In", "32h", 0.1248, 0.2506, 0.4888], ["Se", "32h", 0.0014, 0.0901, 0.4999], ["Se", "32h", 0.0012, 0.3409, 0.2498], ["Se", "32h", 0.0094, 0.0014, 0.1577], ["Se", "32h", 0.0178, 0.2514, 0.5889]], "relaxed_in": "r²SCAN+rVV10", "starting_structure": "a calculated one from the Materials Project"}, "ground_state": {"method": "r²SCAN+rVV10", "program": "our DFT code", "energy_above_hull_meV_per_atom": 0, "magnetic_order": "none"}, "notes_on_the_results": {"notes": ["As the Fermi level rises through the gap, the defect's charge seems to go from +3 to +1, then 0, then −1. (+3/+1) lies 0.76 eV above the valence-band top and 1.79 eV below the conduction-band bottom. It takes more than one electron at once, but there the charge +2 lies 0.05 eV higher, so near that a negative U isn't shown. (+1/0) lies 1.93 eV above the valence-band top and 0.62 eV below the conduction-band bottom. (0/−1) lies 2.14 eV above the valence-band top and 0.41 eV below the conduction-band bottom.", "Counting from the valence-band top, the study from r²SCAN+rVV10's energies, in the same gap, has (+3/+1) at 0.66 eV; (+1/0) at 1.78 eV; (0/−1) at 2.07 eV.", "At a charge of −1, it has 1 In at 2.96 Å, 5 Se at 3.05 to 3.61 Å and 2 Sr at 3.61 Å, where Se had 2 In at 2.55 to 2.63 Å and 2 Sr at 3.23 Å (of which 1 Sr is now 6.18 Å away and 1 In is now 4.38 Å away), and lies 3.0 Å off the site. At a charge of 0, with one unpaired electron and 46% of the atoms' spin on two In, it has 3 In at 3.09 to 3.76 Å, 7 Se at 3.11 to 3.71 Å and 2 Sr at 3.57 to 3.61 Å, where Se had 3 In at 2.55 to 3.82 Å and 2 Sr at 3.23 Å (of which 1 Sr is now 6.38 Å away and 1 In is now 4.62 Å away), and lies 3.2 Å off the site. At a charge of +1, it has 5 Se at 2.97 to 3.55 Å, 1 In at 3.04 Å and 2 Sr at 3.54 to 3.58 Å, where Se had 2 In at 2.55 to 2.63 Å and 2 Sr at 3.23 Å (of which 1 Sr is now 6.26 Å away and 1 In is now 5.57 Å away), and lies 3.1 Å off the site, and 2 In atoms have moved 0.7 to 0.8 Å off their sites. At a charge of +3, it has 2 Se at 2.64 to 2.72 Å and 2 In at 2.81 to 3.20 Å, where Se had 2 In at 2.55 to 2.63 Å and 2 Sr at 3.23 Å (of which 2 Sr are now 3.68 to 4.80 Å away), and lies 1.8 Å off the site, and one In atom has moved 1.2 Å away from the defect's site.", "Not every starting structure settled in the search for a distortion that traps an electron at a charge of +1, so a lower state at a charge of 0 may have been missed.", "No charge more positive than +3 was calculated, though it may reach one, so a level may be missing. At a charge of −1, 0 and +1 it has moved so far that it is really an interstitial beside a vacancy. Only the nearest neighbours are listed, so longer bonds may be left out.", "The study in r²SCAN has these doubts, which the hybrid hasn't tested. A separate search, for the crystal's doping limits, found this defect lower, with a formation energy at the valence-band top of −1.03 eV at a charge of +3 and −0.30 eV at +2, though perhaps on another site. So a stable charge or a level may be missing or wrong here.", "The charge 0 is stable by only 0.11 eV, which is within this method's error, so it may not be stable at all. HSE06 often makes so wide a gap too narrow, by a few tenths of an eV or, in the widest, by over 2 eV, so levels may lie further from one edge or both than is given, and one just inside the true gap may be missed."]}, "run_times": {"this_property": ["Our DFT code, r²SCAN single point, 2 runs (56 atoms): 53 s (2×2×2 k-mesh) and 74 s (3×3×3 k-mesh) on 4 vCPUs (Intel Xeon 6975P-C).", "Our DFT code, r²SCAN single point with band energies, 3 runs (56 atoms): from 82 s (3×3×3 k-mesh, bands at 4 k-points) to 6.0 min (2×2×2 k-mesh, bands at 12 k-points) on 4 vCPUs, summing to 11 min.", "Our DFT code, HSE06 single point with band energies (56 atoms, 4 k-points, bands at 2 k-points): 10 min on 32 vCPUs (AMD EPYC).", "Our DFT code, r²SCAN DFPT Γ-point phonons, permittivity and Born charges with their ground state (56 atoms, 16 k-points, further k-points of its own for the field's response): 14 min on 16 vCPUs (AMD EPYC).", "pydefect, finite-size charge corrections, 37 runs: 2 to 3 s each on 4 vCPUs, summing to 79 s.", "Its runs, timed or not, include those on the perfect crystal, and the semilocal search for the defect's structures."]}}